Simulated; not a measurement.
{"formula": "Cd3Zn3(BO3)4", "space_group": "R3", "property": "band gap", "method": {"name": "HSE06, without phonons or spin–orbit coupling, but for the values that name the coupling", "program": "dft", "known_error": "In our tests on 31 oxides and halides of Zn, Cd, Ga, In, Ge, Sn or Sb, HSE06's gap was nearly always narrower than the measured one, by 0.55 eV on average."}, "values": {"band_gap_eV": 3.85, "gap_type": "direct", "valence_top_at": "Γ", "conduction_bottom_at": "Γ", "least_direct_gap_eV": 3.85, "band_gap_with_spin_orbit_eV": 3.85}, "structure": {"cell": {"a": 8.395, "c": 12.391}, "sites": [["Cd", "9b", 0.014, 0.3237, 0], ["Zn", "9b", 0.0019, 0.6917, 0.5051], ["B", "3a", 0, 0, 0.1388], ["B", "3a", 0, 0, 0.3877], ["B", "3a", 0, 0, 0.6214], ["B", "3a", 0, 0, 0.873], ["O", "9b", 0.0603, 0.8748, 0.6215], ["O", "9b", 0.0558, 0.8713, 0.3853], ["O", "9b", 0.0781, 0.1889, 0.1385], ["O", "9b", 0.0911, 0.9018, 0.8737]], "relaxed_in": "r²SCAN", "starting_structure": "a calculated one from the Materials Project"}, "ground_state": {"method": "r²SCAN", "program": "dft", "energy_above_hull_meV_per_atom": 28, "band_gap_eV": 2.62, "magnetic_order": "none"}, "notes_on_the_results": {"notes": ["Spin–orbit coupling doesn't change the gap in r²SCAN on this structure, and so is taken not to change HSE06's."]}, "run_times": {"this_property": ["HSE06 single point with band energies (22 atoms, 50 k-points, bands at 2 k-points): 67 s on 16 vCPUs (Intel Xeon).", "r²SCAN+SOC single point with band energies (22 atoms, 50 k-points, with a search for the band edges over many further k-points): 58 s on 16 vCPUs (Intel Xeon).", "Together these used 33 vCPU-minutes.", "Of these, the runs added for a study of the band edges with spin–orbit coupling (methods run: r²SCAN+SOC) used 15 vCPU-minutes.", "A calculation may also rest on runs that weren't added for it."]}}